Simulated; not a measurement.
{"series": "A molecule breaks one of a surface atom's bonds (the etchant: F₂; the proton's relay: none; the surface: Si(100)-(2×1), with one F on each dimer atom; the site: 1; the bond: to *SiF (a dimer bond); the atom's end groups: F; the atom's bonds to the solid: 3)", "what_changes": "the O atoms in its back bonds", "about": "These values are gathered from the members' own records, and the series may have further members that aren't given here. A pair of members is compared in the methods that have both. The methods disagree on it if two put it in opposite orders, each by more than any stated margin, and it's otherwise too close to tell if one is within that margin. Signs are counted likewise. A percentage is null where the mean size is within the margin. Agreement between methods doesn't show that they're right.", "quantities": [{"quantity": "the reaction energy, in eV", "methods_and_checks": ["Plane-wave PAW DFT on slabs in VASP 6.6.1, with no zero-point terms. A learned potential proposed the structures, r²SCAN+rVV10 converged them, and any other method is a single point on those. Where 17 saddles from the same search were set against experiments, mostly for small molecules on silicon and metals, r²SCAN+rVV10's energy from the gas was off by 0.38 eV on average (70% of their mean size), and too low in 16. Against seven measured activation energies of eliminations from silanes, halodisilanes and germanes in the gas, r²SCAN+rVV10 with zero-point terms was off by 0.18 eV on average (8%), and missed our mark on the changes between like reactions (0.28 eV off, or about 100% of their mean size). On those molecules ωB97M-V (7%) and CCSD(T) (5%) met our marks. The highest step of one atom's removal didn't predict the measured activation energies of eight whole etches of Si and SiO₂, and missed our mark. Three of those, all by halogens or their atoms, had a stage for which no path to a stable product was found, and the other five were off by 0.8 eV on average (about 80%). These checks, and any counts of repeated searches, are from calculations in our DFT code, another code. The quickest 26 of 28 steps that were searched afresh in both codes had the same sort of outcome, though in one a search found only a part of the path. Their r²SCAN+rVV10 barriers and other energies differed by a mean 0.018 eV (under 2%), and by at most 0.05 eV but for two reaction energies (0.13 and 0.28 eV), whose searches probably found different products. The other 2 weren't compared. RPBE has no dispersion term, so can put a state that dispersion binds, as it does a large adsorbed molecule, far too high. The methods' agreement is therefore also counted without it."], "members": [{"member": "1", "note": "Its own record lists a doubt.", "r²SCAN+rVV10": -8.93, "HSE06-D3(BJ)": -8.62, "rev-vdW-DF2": -8.33, "RPBE": -7.66}, {"member": "2", "note": "Its own record lists a doubt. A search for the etchant's first reaction there has a record of its own.", "r²SCAN+rVV10": -9.03, "HSE06-D3(BJ)": -8.72, "rev-vdW-DF2": -8.46, "RPBE": -7.82}], "agreement": {"margin": 0.03, "all methods but RPBE": {"on_each_member's_sign": {"agree": 2, "disagree": 0}, "on_each_pair's_order": {"agree": 1, "disagree": 0}}, "all methods": {"on_each_member's_sign": {"agree": 2, "disagree": 0}, "on_each_pair's_order": {"agree": 1, "disagree": 0}}, "HSE06-D3(BJ) against r²SCAN+rVV10": {"on_each_member's_sign": {"agree": 2, "disagree": 0}, "on_each_pair's_order": {"agree": 1, "disagree": 0}, "mean_difference": 0.31, "mean_absolute_difference_as_percent_of_the_mean_size": 3.5, "mean_absolute_difference_in_changes_between_members_as_percent_of_their_mean_size": 0.0}, "rev-vdW-DF2 against r²SCAN+rVV10": {"on_each_member's_sign": {"agree": 2, "disagree": 0}, "on_each_pair's_order": {"agree": 1, "disagree": 0}, "mean_difference": 0.585, "mean_absolute_difference_as_percent_of_the_mean_size": 6.5, "mean_absolute_difference_in_changes_between_members_as_percent_of_their_mean_size": 30.0}, "RPBE against r²SCAN+rVV10": {"on_each_member's_sign": {"agree": 2, "disagree": 0}, "on_each_pair's_order": {"agree": 1, "disagree": 0}, "mean_difference": 1.24, "mean_absolute_difference_as_percent_of_the_mean_size": 13.8, "mean_absolute_difference_in_changes_between_members_as_percent_of_their_mean_size": 60.0}}}]}